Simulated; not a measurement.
{"formula": "CaAc2Si2", "space_group": "P4/mbm", "property": "orbital make-up of the electronic states", "method": {"name": "r²SCAN, with Löwdin's projections of the states", "program": "our DFT code", "known_error": "In our tests on 61 crystals, our DFT code and VASP agreed within 0.05 eV on a centre and 1 point on a share nine times in ten, but another choice of orbitals often changes a share by 10 to 60% of itself, and typically moves a centre by 0.1 eV, or by 0.3 for an early metal's d and 0.7 for a metal's p."}, "notes": ["Our DFT code projects the states on free atoms' orbitals, made orthogonal by Löwdin's method, and our own script averages over energy, so counts and shares are approximate.", "A shell's centre is the mean energy of the middle 80% of its filled states, over all its element's atoms, and its marks are the means around their 10% and 90% points. Its count includes its share of the bonds, so a formally empty shell has one too.", "Energies are from the Fermi level, and states are counted down to −12 eV, or −17 for Ac 6d and Si 3p. A shell may have gaps between its marks, so its centre is a mean and needn't be a level. Weight in a distant band can pull a mark far out, and the centre too.", "Densities of states are of both spins, and are converged to about 5%, except beside narrow peaks and in dips. Those at the Fermi level are averaged over about 0.1 eV, so beside a steep edge they take in its tail.", "The rest of the states lies in shells that aren't named, such as most elements' outer s, or in no orbital, as between the atoms. Most metals' empty p shells aren't projected on, so their neighbours' counts and shares take in part of that weight.", "The empty d shell of Ca is projected on for the shares, and not for the counts.", "The d shells of Ca and Ac are wide enough to take in part of the neighbours' states, so their weight in the filled states and at the Fermi level can be too high.", "The f shell of Ac is empty in the free atom, so its count is mixed in from other states, and its weight in the filled states and at the Fermi level depends much on the projection.", "The values leave out spin–orbit coupling."], "values": {"filled_shells": {"Ac 6d": {"electrons_per_atom": 2.3, "centre_eV": -1.88, "lower_mark_eV": -6.8, "upper_mark_eV": -0.4}, "Ac 5f": {"electrons_per_atom": 0.3, "centre_eV": -2.23, "lower_mark_eV": -6.8, "upper_mark_eV": -0.5}, "Si 3p": {"electrons_per_atom": 3.1, "centre_eV": -2.01, "lower_mark_eV": -5.6, "upper_mark_eV": -0.7}}, "states_at_the_fermi_level_per_eV_per_atom": 0.26, "mean_states_per_eV_per_atom_in_ranges_from_the_fermi_level": {"−1.5 to 0 eV": 0.74, "−0.3 to 0 eV": 0.24, "0 to 0.3 eV": 0.33, "0 to 1.5 eV": 0.68}, "shares_at_the_fermi_level_percent": {"Ac 6d": 63, "Ca 3d": 11, "Si 3p": 11, "Ac 5f": 6, "the rest": 10}, "states_at_the_fermi_level_per_eV_per_atom_of_its_element": {"Ca 3d": 0.14, "Ac 6d": 0.41, "Ac 5f": 0.038, "Si 3p": 0.068}}, "structure": {"cell": {"a": 7.993, "c": 4.737}, "sites": [["Ca", "2a", 0, 0, 0], ["Ac", "4h", 0.1791, 0.6791, 0.5], ["Si", "4g", 0.3918, 0.8918, 0]], "relaxed_in": "r²SCAN", "starting_structure": "a calculated one from the Alexandria database"}, "ground_state": {"method": "r²SCAN", "program": "our DFT code", "energy_above_hull_meV_per_atom": 0, "magnetic_order": "none"}, "notes_on_the_results": {"notes": ["Within 1.5 eV of the Fermi level the density of states, per eV and atom and averaged over about 0.1 eV, is highest (1.22) at +1.40 eV. Within 1.5 eV of the Fermi level it is lowest (0.24) at −0.20 eV."]}, "run_times": {"this_property": ["Our DFT code, r²SCAN single point with density of states, 2 runs (10 atoms, 200 k-points, 1,134-point k-mesh for the density of states): 33 s to 1.8 min each on 16 vCPUs (Intel Xeon).", "Of these, the runs added for the analysis of the shells (methods run: r²SCAN) used 8.8 vCPU-minutes.", "Of these, the runs added for the analysis of the Fermi level (methods run: r²SCAN) used 29 vCPU-minutes.", "A calculation may also rest on runs that weren't added for it."]}}